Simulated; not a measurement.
{"formula": "SrEuCd2Sn2", "space_group": "P3m1", "property": "magnetic ground state among collinear orders", "method": {"name": "r²SCAN", "program": "dft", "known_error": "On compounds whose moments are Eu's in our tests, it told rightly whether a magnet has a net moment or is an antiferromagnet in 40 of 65, gave a net moment to 25 of the 51 antiferromagnets, and gave moments to all 6 that have no magnetic order. Its competing phases and elements may have used any of our builds. Put on one zero, their energies agreed within 0.13 meV per atom in nine of ten, but about one magnetic run in fifty ended in another state."}, "notes": ["The moments are spins alone, and a site's is that within a sphere whose radius is about 0.4 of its atom's shortest bond.", "The values with spin–orbit coupling rest on a further run, with no atom moved and the spins started along c. All the others leave it out.", "r²SCAN puts Eu's filled 4f levels too high, which narrows the gap of a compound of divalent Eu or closes it, and its volume can be 5% too small.", "r²SCAN can choose the wrong magnetic order in a metal."], "caution": "Some of these results are doubtful; see the notes after them.", "structure": {"cell": {"a": 4.952, "c": 8.054}, "sites": [["Sr", "1a", 0, 0, 0], ["Eu", "1a", 0, 0, 0.5006], ["Cd", "1b", "1/3", "2/3", 0.2108], ["Cd", "1c", "2/3", "1/3", 0.6979], ["Sn", "1b", "1/3", "2/3", 0.7851], ["Sn", "1c", "2/3", "1/3", 0.2959]], "relaxed_in": "r²SCAN", "starting_structure": "a calculated one from the Open Quantum Materials Database"}, "values": {"magnetic_order": "antiferromagnetic", "kind_of_order_is_decided_in_this_method": false, "net_moment_μB_per_formula_unit": 0.0, "site_moments_μB": {"Eu": [6.9, -6.9]}, "with_spin_orbit": {"sizes_of_spin_moments_μB": {"Eu": 6.87}}, "without_it_on_the_same_k_points": {"sizes_of_spin_moments_μB": {"Eu": 6.9}}, "list_of_orders": [{"order": "the ground state's order (spins opposed in none of the Eu–Eu pairs at 4.95 Å and all at 8.05 Å)", "energy_meV_per_magnetic_atom": -2.1}, {"order": "parallel spins", "energy_meV_per_magnetic_atom": 0}, {"order": "spins opposed in 2/3 of the Eu–Eu pairs at 4.95 Å and none at 8.05 Å", "energy_meV_per_magnetic_atom": 1.5}, {"order": "spins opposed in 2/3 of the Eu–Eu pairs at 4.95 Å and all at 8.05 Å", "energy_meV_per_magnetic_atom": 4.0}]}, "ground_state": {"method": "r²SCAN", "program": "dft", "energy_above_hull_meV_per_atom": 3}, "notes_on_the_results": {"notes": ["By their coarse meshes of k-points, the list's energies can be several meV off.", "The magnetic order is undecided, since the lowest states are too close to rank with confidence. One of them has a net moment of 7.0 μB per formula unit, and the values are for another. Spins are parallel out to 4.95 Å, and opposed in all of the Eu–Eu pairs at 8.05 Å and in none at 8.58 Å. The spins form alternating (001) layers, 8.1 Å apart.", "This is the lowest state found from four collinear starts. The list's distances and energies, per Eu, are from rougher runs with fewer k-points, on the structure relaxed from parallel spins. With the full k-points, and relaxed only where that promised a gain, this state lies 1.2 meV per Eu below parallel spins. Relaxing this order promised next to no gain, so its structure is the one to which the parallel start relaxed.", "Spin–orbit coupling takes the ground state's density of states at the Fermi level from 0.11 to 0.14 per eV per atom."]}}